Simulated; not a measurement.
{"material": "amorphous Hf₀.₇Al₀.₃O₁.₈₅ on Si", "family": "amorphous insulators on silicon, germanium and other cubic channels", "design": {"channel": "Si", "host": "Hf", "guest": "Al", "share": 0.3, "nitrogen": 0}, "what": "one periodic stack of amorphous Hf₀.₇Al₀.₃O₁.₈₅ and Si(001), with two interfaces", "formula": "Al12Hf28O90Si88", "method": "A stack is periodic, with two abrupt interfaces on Si(001), and has no native oxide, interlayer, hydrogen or fixed charge. The insulator has just enough extra anions to take the electrons of the faces' cut bonds. The insulator was melted and quenched between the faces by the learned potential PET-MAD, with every mass set to 25 u, under restraints that keep the channel whole, its back bonds free of anions, the anions apart and the film unpolarised. Then r²SCAN relaxed it for up to about eight steps at one k-point, with the channel's inner planes held, and lined up the two sides by the potentials at their atoms. The insulator's edges are medians over 6 cells of the glass alone, which PET-MAD quenched and r²SCAN relaxed. They are from PBE0 with 1/ε∞ of exact exchange, in one snapshot of PET-MAD's zero-point and 300 K vibrations. The channel's edges are HSE06's at r²SCAN's lattice, with the valence edge raised as spin–orbit coupling raises r²SCAN's. The code is our DFT code, but for the channel's lattice and spin–orbit shift and the glass's ε∞, which are VASP's.", "check_against_measurements": {"summary": "This method failed its check, against internal photoemission from one group on 12 channels and photoemission from seven groups on silicon. Between channels, a change in the insulator's conduction edge over the channel's valence edge was 0.68 eV off (root mean square), where 0.5 was allowed and predicting no change gives 0.70. A change of insulator was 0.69 eV off for electrons, against 0.64, and 0.87 for holes, against 0.92. Without silica, both were about twice as far off as predicting no change. Against internal photoemission, the conduction edges of insulators other than silica lay 0.5 eV too low on silicon, on average, and 0.5 eV too high on germanium. Barriers for holes were 0.7 eV too high on average, and Al₂O₃'s and HfO₂'s on silicon 0.9 to 2.3 eV too high. Nine of the alloy channels weren't compared, SiGe among them. The channel's gap, which the barrier for electrons subtracts, is unchecked, as are the density, the permittivity and the bonds.", "properties": {}}, "caveats": ["The potential feels no long-range field, and it sets where the ions near the interface end up, and so the interface's dipole. Melting eight pairs again in r²SCAN moved their mean barriers by up to 0.7 eV, and the standard errors leave that out.", "A stack has a gap if r²SCAN gives it over 0.3 eV at its one k-point. The others are averaged in, and the mean is unsound if they are the majority.", "By our own rule, a cell is partly crystallised if its cations' strongest Bragg peak is over half a perfect crystal's. Glassy ones have 0.15 to 0.4 of it, and some lie between.", "The hybrid's gaps of these glasses can miss those of real films by about 2 eV either way. Silica's is 9.9 eV against a measured 8.9 (Afanas'ev and Stesmans, 2000)."], "against_photoemission": "This very pair wasn't compared. In the check's Al₂Hf₂O₇ on Si, the insulator's conduction edge over the channel's valence edge is 0.76 eV below one group's measured value, and the barrier for holes is 1.77 eV above one group's measured value. This design may miss by another amount.", "this_stack": {"electron_barrier_ev": 1.41, "hole_barrier_ev": 3.851, "r2scan_gap_at_one_k_point_ev": 1.115}, "mean_of_all_stacks": {"electron_barrier_ev": 1.523, "hole_barrier_ev": 3.738, "percent_with_a_gap": 100.0}, "partly_crystallised": false, "strongest_bragg_peak_of_the_cations": 0.233, "mean_atom_of_the_channel_faces": {"bonds_to_insulator_anions": 2.062, "bonds_to_insulator_cations": 0.0, "bonds_along_the_face": 0.0, "share_with_under_four_bonds": 0.0}, "largest_force_left_ev_angstrom": 0.114, "quench_ps": 14.1, "structure_from_learned_potential": {"lattice_angstrom": [[10.88, 0.0, 0.0], [0.0, 10.88, 0.0], [0.0, 0.0, 29.71]], "sites_fractional": [["Si", 0.0183, 0.0234, 0.4561], ["Si", 0.2131, 0.2423, 0.4594], ["Si", 0.9755, 0.4748, 0.4525], ["Si", 0.2636, 0.7645, 0.4583], ["Si", 0.4809, 0.9677, 0.4628], ["Si", 0.7796, 0.2584, 0.4614], ["Si", 0.5198, 0.5002, 0.4609], ["Si", 0.7156, 0.7205, 0.4632], ["Si", 0.118, 0.3721, 0.4071], ["Si", 0.3754, 0.1287, 0.4206], ["Si", 0.1218, 0.8723, 0.4134], ["Si", 0.3726, 0.6131, 0.416], ["Si", 0.6308, 0.3662, 0.4148], ["Si", 0.8737, 0.1211, 0.4103], ["Si", 0.6223, 0.8682, 0.4145], ["Si", 0.8647, 0.6251, 0.4145], ["Si", 0.9949, 0.2457, 0.3637], ["Si", 0.2517, 0.0029, 0.3692], ["Si", 0.9949, 0.7484, 0.3682], ["Si", 0.2497, 0.4988, 0.3663], ["Si", 0.498, 0.2466, 0.3696], ["Si", 0.7455, 0.9942, 0.3674], ["Si", 0.4957, 0.7443, 0.368], ["Si", 0.7474, 0.4972, 0.3669], ["Si", 0.125, 0.125, 0.3204], ["Si", 0.375, 0.375, 0.3204], ["Si", 0.125, 0.625, 0.3204], ["Si", 0.375, 0.875, 0.3204], ["Si", 0.625, 0.125, 0.3204], ["Si", 0.875, 0.375, 0.3204], ["Si", 0.625, 0.625, 0.3204], ["Si", 0.875, 0.875, 0.3204], ["Si", 0.0, 0.0, 0.2746], ["Si", 0.25, 0.25, 0.2746], ["Si", 0.0, 0.5, 0.2746], ["Si", 0.25, 0.75, 0.2746], ["Si", 0.5, 0.0, 0.2746], ["Si", 0.75, 0.25, 0.2746], ["Si", 0.5, 0.5, 0.2746], ["Si", 0.75, 0.75, 0.2746], ["Si", 0.125, 0.375, 0.2289], ["Si", 0.375, 0.125, 0.2289], ["Si", 0.125, 0.875, 0.2289], ["Si", 0.375, 0.625, 0.2289], ["Si", 0.625, 0.375, 0.2289], ["Si", 0.875, 0.125, 0.2289], ["Si", 0.625, 0.875, 0.2289], ["Si", 0.875, 0.625, 0.2289], ["Si", 0.0, 0.25, 0.1831], ["Si", 0.25, 0.0, 0.1831], ["Si", 0.0, 0.75, 0.1831], ["Si", 0.25, 0.5, 0.1831], ["Si", 0.5, 0.25, 0.1831], ["Si", 0.75, 0.0, 0.1831], ["Si", 0.5, 0.75, 0.1831], ["Si", 0.75, 0.5, 0.1831], ["Si", 0.125, 0.125, 0.1373], ["Si", 0.375, 0.375, 0.1373], ["Si", 0.125, 0.625, 0.1373], ["Si", 0.375, 0.875, 0.1373], ["Si", 0.625, 0.125, 0.1373], ["Si", 0.875, 0.375, 0.1373], ["Si", 0.625, 0.625, 0.1373], ["Si", 0.875, 0.875, 0.1373], ["Si", 0.0015, 0.9978, 0.0931], ["Si", 0.2508, 0.2564, 0.0915], ["Si", 0.0007, 0.4982, 0.0893], ["Si", 0.2541, 0.7476, 0.0914], ["Si", 0.5018, 0.9957, 0.0906], ["Si", 0.756, 0.2493, 0.0914], ["Si", 0.5031, 0.4954, 0.0907], ["Si", 0.7524, 0.7479, 0.0895], ["Si", 0.1313, 0.3802, 0.0427], ["Si", 0.3813, 0.1331, 0.0479], ["Si", 0.1288, 0.8755, 0.0478], ["Si", 0.3781, 0.6218, 0.0461], ["Si", 0.6402, 0.3784, 0.0443], ["Si", 0.8797, 0.1207, 0.0468], ["Si", 0.6255, 0.8714, 0.0427], ["Si", 0.885, 0.6276, 0.0412], ["Si", 0.0283, 0.2219, 0.003], ["Si", 0.2365, 0.0227, 0.0071], ["Si", 0.9829, 0.7881, 0.9981], ["Si", 0.2422, 0.5253, 0.9955], ["Si", 0.5423, 0.2214, 0.0055], ["Si", 0.7625, 0.9918, 0.9991], ["Si", 0.5212, 0.7196, 0.9991], ["Si", 0.7416, 0.5236, 0.9951], ["O", 0.5251, 0.2561, 0.9506], ["O", 0.6008, 0.261, 0.705], ["O", 0.7131, 0.6475, 0.6127], ["O", 0.7483, 0.4314, 0.5588], ["O", 0.7021, 0.6182, 0.8111], ["O", 0.0013, 0.5474, 0.592], ["Al", 0.436, 0.0403, 0.5598], ["O", 0.3825, 0.1813, 0.5413], ["O", 0.7511, 0.7514, 0.9063], ["O", 0.4566, 0.7523, 0.9523], ["Hf", 0.5203, 0.4188, 0.737], ["O", 0.5502, 0.8539, 0.7701], ["O", 0.6144, 0.8736, 0.6188], ["O", 0.6132, 0.6127, 0.4759], ["O", 0.1338, 0.7589, 0.7217], ["O", 0.2284, 0.065, 0.8395], ["O", 0.2248, 0.7381, 0.5097], ["O", 0.8695, 0.8818, 0.0031], ["O", 0.576, 0.9963, 0.689], ["Al", 0.7329, 0.1931, 0.8253], ["O", 0.666, 0.7464, 0.702], ["O", 0.7703, 0.0004, 0.9407], ["O", 0.1166, 0.1308, 0.4725], ["O", 0.9866, 0.2861, 0.6725], ["Hf", 0.1252, 0.6874, 0.9009], ["O", 0.2929, 0.1827, 0.9108], ["O", 0.1701, 0.2719, 0.7924], ["Al", 0.9791, 0.7485, 0.7214], ["O", 0.0166, 0.4661, 0.7893], ["Hf", 0.7109, 0.5891, 0.8842], ["O", 0.6903, 0.1028, 0.7704], ["Al", 0.1674, 0.9562, 0.6028], ["O", 0.4635, 0.7646, 0.8543], ["O", 0.1264, 0.1133, 0.982], ["Hf", 0.8669, 0.0527, 0.7469], ["O", 0.2465, 0.8417, 0.8945], ["O", 0.5606, 0.1082, 0.5916], ["O", 0.1087, 0.8088, 0.5929], ["O", 0.5046, 0.3695, 0.5962], ["O", 0.2961, 0.9648, 0.9621], ["Hf", 0.7844, 0.3024, 0.686], ["O", 0.867, 0.6395, 0.7449], ["O", 0.6403, 0.1109, 0.9908], ["O", 0.1561, 0.4923, 0.7139], ["O", 0.4155, 0.5169, 0.7024], ["O", 0.2133, 0.3302, 0.505], ["Hf", 0.1145, 0.2131, 0.6332], ["O", 0.4264, 0.2652, 0.7635], ["Al", 0.4088, 0.836, 0.9076], ["Hf", 0.2879, 0.7162, 0.5707], ["Al", 0.0571, 0.6784, 0.6228], ["O", 0.8233, 0.0082, 0.5905], ["O", 0.8356, 0.4782, 0.8544], ["Al", 0.8764, 0.4353, 0.592], ["O", 0.1595, 0.0243, 0.6579], ["O", 0.6789, 0.3462, 0.8045], ["Hf", 0.3474, 0.2034, 0.8217], ["O", 0.7516, 0.8643, 0.8254], ["Hf", 0.7249, 0.763, 0.7701], ["O", 0.5019, 0.2594, 0.86], ["Hf", 0.3673, 0.3552, 0.5544], ["Hf", 0.8282, 0.4764, 0.7842], ["Hf", 0.1102, 0.4387, 0.5489], ["Al", 0.395, 0.8485, 0.745], ["Hf", 0.2674, 0.636, 0.702], ["O", 0.3201, 0.4363, 0.9617], ["O", 0.5201, 0.9711, 0.5157], ["Al", 0.3819, 0.6458, 0.8206], ["O", 0.32, 0.9356, 0.5822], ["Hf", 0.9136, 0.1142, 0.551], ["O", 0.0786, 0.0844, 0.5828], ["Hf", 0.6372, 0.7527, 0.5679], ["Hf", 0.5681, 0.9284, 0.8355], ["Hf", 0.7739, 0.6139, 0.6727], ["Hf", 0.6379, 0.119, 0.9177], ["Hf", 0.6417, 0.2911, 0.5667], ["O", 0.9405, 0.7033, 0.6646], ["O", 0.9929, 0.7563, 0.8601], ["O", 0.471, 0.5051, 0.7998], ["O", 0.2152, 0.3276, 0.5988], ["O", 0.0527, 0.5066, 0.8951], ["O", 0.9462, 0.9964, 0.5032], ["O", 0.021, 0.0212, 0.8818], ["O", 0.5027, 0.9731, 0.8998], ["O", 0.0376, 0.5269, 0.4979], ["O", 0.6997, 0.479, 0.7216], ["O", 0.4805, 0.42, 0.5047], ["Al", 0.1954, 0.0633, 0.7142], ["O", 0.2165, 0.649, 0.6368], ["O", 0.7615, 0.2503, 0.8885], ["O", 0.3042, 0.3708, 0.854], ["O", 0.4666, 0.706, 0.5659], ["O", 0.1713, 0.6275, 0.9653], ["O", 0.2657, 0.5319, 0.5579], ["O", 0.0585, 0.0715, 0.7531], ["O", 0.3376, 0.7142, 0.7695], ["O", 0.7428, 0.7732, 0.5135], ["O", 0.2003, 0.2226, 0.6989], ["O", 0.8816, 0.1356, 0.8097], ["Hf", 0.3872, 0.3341, 0.9144], ["O", 0.8809, 0.3206, 0.7459], ["Hf", 0.5256, 0.1106, 0.74], ["O", 0.6814, 0.0632, 0.8562], ["Hf", 0.0802, 0.3419, 0.7318], ["O", 0.7884, 0.4911, 0.9423], ["O", 0.4093, 0.7891, 0.6895], ["O", 0.9616, 0.2856, 0.9605], ["O", 0.8104, 0.1084, 0.6878], ["O", 0.8298, 0.4506, 0.6488], ["Hf", 0.1966, 0.0241, 0.9079], ["Al", 0.5523, 0.4041, 0.8373], ["Al", 0.5551, 0.8383, 0.6731], ["O", 0.8769, 0.8704, 0.7417], ["O", 0.2407, 0.6052, 0.8499], ["O", 0.7446, 0.2369, 0.6197], ["O", 0.9749, 0.3063, 0.5746], ["O", 0.5558, 0.4904, 0.887], ["O", 0.3364, 0.0027, 0.7362], ["O", 0.4683, 0.0617, 0.8062], ["Hf", 0.6895, 0.0519, 0.6323], ["O", 0.6273, 0.6176, 0.9849], ["O", 0.7573, 0.2003, 0.5135], ["Hf", 0.8798, 0.8694, 0.8883], ["O", 0.0055, 0.7979, 0.9425], ["Hf", 0.0592, 0.1363, 0.8244], ["Hf", 0.1356, 0.4408, 0.84], ["Hf", 0.9049, 0.365, 0.9054], ["O", 0.3692, 0.8693, 0.4614], ["O", 0.0345, 0.2852, 0.8641], ["O", 0.8851, 0.363, 0.4704]]}, "structure_after_r2scan": {"lattice_angstrom": [[10.88, 0.0, 0.0], [0.0, 10.88, 0.0], [0.0, 0.0, 29.71]], "sites_fractional": [["Si", 0.016, 0.028, 0.4551], ["Si", 0.213, 0.2448, 0.4587], ["Si", 0.9741, 0.4755, 0.4511], ["Si", 0.2635, 0.7701, 0.4561], ["Si", 0.4797, 0.9734, 0.4612], ["Si", 0.7754, 0.2621, 0.4609], ["Si", 0.5137, 0.5148, 0.4582], ["Si", 0.7148, 0.7289, 0.4624], ["Si", 0.1185, 0.3748, 0.4067], ["Si", 0.3744, 0.1326, 0.42], ["Si", 0.1191, 0.876, 0.4132], ["Si", 0.3699, 0.621, 0.4133], ["Si", 0.626, 0.371, 0.4161], ["Si", 0.8708, 0.1252, 0.4102], ["Si", 0.6226, 0.8746, 0.414], ["Si", 0.8639, 0.6289, 0.4152], ["Si", 0.9956, 0.2468, 0.3635], ["Si", 0.2516, 0.0043, 0.369], ["Si", 0.9952, 0.7489, 0.3678], ["Si", 0.25, 0.4999, 0.3653], ["Si", 0.4986, 0.2488, 0.3691], ["Si", 0.747, 0.9965, 0.3665], ["Si", 0.4976, 0.7481, 0.367], ["Si", 0.7475, 0.4981, 0.3674], ["Si", 0.125, 0.125, 0.3204], ["Si", 0.375, 0.375, 0.3204], ["Si", 0.125, 0.625, 0.3204], ["Si", 0.375, 0.875, 0.3204], ["Si", 0.625, 0.125, 0.3204], ["Si", 0.875, 0.375, 0.3204], ["Si", 0.625, 0.625, 0.3204], ["Si", 0.875, 0.875, 0.3204], ["Si", 0.0, 0.0, 0.2746], ["Si", 0.25, 0.25, 0.2746], ["Si", 0.0, 0.5, 0.2746], ["Si", 0.25, 0.75, 0.2746], ["Si", 0.5, 0.0, 0.2746], ["Si", 0.75, 0.25, 0.2746], ["Si", 0.5, 0.5, 0.2746], ["Si", 0.75, 0.75, 0.2746], ["Si", 0.125, 0.375, 0.2289], ["Si", 0.375, 0.125, 0.2289], ["Si", 0.125, 0.875, 0.2289], ["Si", 0.375, 0.625, 0.2289], ["Si", 0.625, 0.375, 0.2289], ["Si", 0.875, 0.125, 0.2289], ["Si", 0.625, 0.875, 0.2289], ["Si", 0.875, 0.625, 0.2289], ["Si", 0.0, 0.25, 0.1831], ["Si", 0.25, 0.0, 0.1831], ["Si", 0.0, 0.75, 0.1831], ["Si", 0.25, 0.5, 0.1831], ["Si", 0.5, 0.25, 0.1831], ["Si", 0.75, 0.0, 0.1831], ["Si", 0.5, 0.75, 0.1831], ["Si", 0.75, 0.5, 0.1831], ["Si", 0.125, 0.125, 0.1373], ["Si", 0.375, 0.375, 0.1373], ["Si", 0.125, 0.625, 0.1373], ["Si", 0.375, 0.875, 0.1373], ["Si", 0.625, 0.125, 0.1373], ["Si", 0.875, 0.375, 0.1373], ["Si", 0.625, 0.625, 0.1373], ["Si", 0.875, 0.875, 0.1373], ["Si", 0.0025, 0.9971, 0.0923], ["Si", 0.2506, 0.257, 0.0913], ["Si", 0.0006, 0.4975, 0.0892], ["Si", 0.2535, 0.7478, 0.091], ["Si", 0.5016, 0.9953, 0.0908], ["Si", 0.7566, 0.249, 0.091], ["Si", 0.502, 0.496, 0.0908], ["Si", 0.7511, 0.7485, 0.0894], ["Si", 0.1303, 0.3793, 0.0419], ["Si", 0.3803, 0.1321, 0.0479], ["Si", 0.1299, 0.8752, 0.0456], ["Si", 0.3766, 0.6207, 0.0453], ["Si", 0.6382, 0.3789, 0.044], ["Si", 0.8802, 0.12, 0.0459], ["Si", 0.6237, 0.8721, 0.0423], ["Si", 0.8828, 0.6264, 0.0411], ["Si", 0.0286, 0.2207, 0.0022], ["Si", 0.24, 0.0226, 0.005], ["Si", 0.9789, 0.7869, 0.9982], ["Si", 0.2399, 0.5246, 0.9948], ["Si", 0.5402, 0.2212, 0.0057], ["Si", 0.7606, 0.9923, 0.9987], ["Si", 0.5189, 0.7204, 0.999], ["Si", 0.7372, 0.5253, 0.9951], ["O", 0.5168, 0.2532, 0.9507], ["O", 0.5919, 0.2628, 0.7044], ["O", 0.7077, 0.6476, 0.6108], ["O", 0.7386, 0.4228, 0.5571], ["O", 0.6974, 0.6198, 0.8113], ["O", 0.9938, 0.5508, 0.5901], ["Al", 0.4393, 0.0581, 0.5574], ["O", 0.4396, 0.2134, 0.5372], ["O", 0.7438, 0.7498, 0.9028], ["O", 0.4519, 0.7538, 0.9525], ["Hf", 0.5128, 0.4219, 0.736], ["O", 0.5436, 0.8521, 0.7702], ["O", 0.6146, 0.8741, 0.6196], ["O", 0.6091, 0.6243, 0.4738], ["O", 0.1255, 0.762, 0.7204], ["O", 0.2181, 0.0582, 0.8373], ["O", 0.223, 0.7398, 0.5075], ["O", 0.865, 0.8798, 0.0015], ["O", 0.5726, 0.997, 0.6905], ["Al", 0.7249, 0.1967, 0.8265], ["O", 0.6577, 0.7448, 0.7009], ["O", 0.7668, 0.9992, 0.9401], ["O", 0.1175, 0.1325, 0.4709], ["O", 0.9826, 0.2921, 0.672], ["Hf", 0.1207, 0.688, 0.9002], ["O", 0.2972, 0.1855, 0.9009], ["O", 0.1651, 0.272, 0.7931], ["Al", 0.9705, 0.7503, 0.7204], ["O", 0.013, 0.4674, 0.7903], ["Hf", 0.7014, 0.5851, 0.8848], ["O", 0.6817, 0.1065, 0.7708], ["Al", 0.1645, 0.966, 0.6013], ["O", 0.455, 0.7678, 0.8549], ["O", 0.1292, 0.1138, 0.9791], ["Hf", 0.8575, 0.0533, 0.7482], ["O", 0.2389, 0.845, 0.8945], ["O", 0.5543, 0.107, 0.5964], ["O", 0.1107, 0.8145, 0.5924], ["O", 0.5046, 0.3878, 0.5971], ["O", 0.3025, 0.9721, 0.9588], ["Hf", 0.7771, 0.3073, 0.6857], ["O", 0.8611, 0.6394, 0.7438], ["O", 0.6403, 0.1135, 0.9899], ["O", 0.15, 0.4943, 0.7143], ["O", 0.4071, 0.5189, 0.7014], ["O", 0.2174, 0.3237, 0.5066], ["Hf", 0.112, 0.217, 0.6339], ["O", 0.4256, 0.2699, 0.7671], ["Al", 0.4006, 0.8436, 0.9099], ["Hf", 0.2788, 0.7167, 0.5689], ["Al", 0.0505, 0.6818, 0.6214], ["O", 0.8166, 0.0099, 0.5898], ["O", 0.8304, 0.4802, 0.8549], ["Al", 0.8662, 0.4386, 0.5899], ["O", 0.157, 0.0296, 0.6572], ["O", 0.6746, 0.3502, 0.8042], ["Hf", 0.3421, 0.197, 0.8255], ["O", 0.7487, 0.8672, 0.823], ["Hf", 0.7178, 0.763, 0.7694], ["O", 0.5055, 0.2549, 0.8591], ["Hf", 0.3695, 0.3768, 0.5545], ["Hf", 0.8238, 0.4799, 0.7851], ["Hf", 0.1035, 0.4337, 0.5485], ["Al", 0.3883, 0.851, 0.7449], ["Hf", 0.2594, 0.6392, 0.7017], ["O", 0.315, 0.4356, 0.9594], ["O", 0.5197, 0.9817, 0.5141], ["Al", 0.3763, 0.6505, 0.8202], ["O", 0.3127, 0.9696, 0.5778], ["Hf", 0.9052, 0.1173, 0.5503], ["O", 0.0691, 0.091, 0.5835], ["Hf", 0.6314, 0.7574, 0.5674], ["Hf", 0.5647, 0.9272, 0.8357], ["Hf", 0.7667, 0.6153, 0.6712], ["Hf", 0.6334, 0.119, 0.9175], ["Hf", 0.6259, 0.2845, 0.5673], ["O", 0.9334, 0.706, 0.6631], ["O", 0.9891, 0.7588, 0.8594], ["O", 0.4682, 0.5126, 0.798], ["O", 0.2166, 0.3241, 0.5976], ["O", 0.0492, 0.5074, 0.894], ["O", 0.9457, 0.0018, 0.5029], ["O", 0.0143, 0.0227, 0.8817], ["O", 0.5004, 0.9747, 0.8998], ["O", 0.0403, 0.5222, 0.4968], ["O", 0.6914, 0.4808, 0.7197], ["O", 0.4615, 0.4525, 0.5035], ["Al", 0.1885, 0.0652, 0.7143], ["O", 0.2075, 0.6494, 0.6367], ["O", 0.7587, 0.2515, 0.8883], ["O", 0.3109, 0.3779, 0.8513], ["O", 0.4575, 0.7186, 0.567], ["O", 0.1701, 0.6275, 0.9642], ["O", 0.2545, 0.5368, 0.5585], ["O", 0.0499, 0.0738, 0.7524], ["O", 0.3297, 0.7165, 0.7689], ["O", 0.7399, 0.7787, 0.5136], ["O", 0.1954, 0.2253, 0.6997], ["O", 0.8747, 0.1435, 0.8094], ["Hf", 0.3936, 0.3441, 0.9124], ["O", 0.8755, 0.3283, 0.745], ["Hf", 0.5183, 0.115, 0.7406], ["O", 0.678, 0.0627, 0.8561], ["Hf", 0.0735, 0.3443, 0.7323], ["O", 0.7836, 0.4904, 0.9422], ["O", 0.4026, 0.7927, 0.689], ["O", 0.9606, 0.2837, 0.9595], ["O", 0.8075, 0.1121, 0.6892], ["O", 0.8222, 0.4523, 0.6471], ["Hf", 0.1916, 0.029, 0.9065], ["Al", 0.5404, 0.4018, 0.8344], ["Al", 0.5491, 0.8409, 0.673], ["O", 0.8679, 0.8716, 0.7398], ["O", 0.2355, 0.6076, 0.8489], ["O", 0.7358, 0.2362, 0.621], ["O", 0.968, 0.31, 0.5739], ["O", 0.5433, 0.4832, 0.8861], ["O", 0.3303, 0.0054, 0.7356], ["O", 0.4609, 0.0577, 0.8065], ["Hf", 0.689, 0.052, 0.6345], ["O", 0.6248, 0.6195, 0.9821], ["O", 0.7532, 0.2007, 0.5125], ["Hf", 0.8766, 0.8688, 0.8894], ["O", 0.998, 0.7931, 0.9421], ["Hf", 0.052, 0.1374, 0.8242], ["Hf", 0.1354, 0.4407, 0.8398], ["Hf", 0.9028, 0.3656, 0.9055], ["O", 0.3698, 0.873, 0.4617], ["O", 0.0331, 0.2859, 0.8645], ["O", 0.8841, 0.364, 0.4696]]}, "definitions": "The barrier for holes is the channel's valence edge less the insulator's, and that for electrons is the insulator's conduction edge less the channel's. By our own rule, the glass's valence edge passes over one filled level for every 20 anions, which in oxides usually puts it 0.2 to 0.7 eV under the highest, and with nitrogen can put it further. Its conduction edge passes over up to as many empty levels that are spread over fewer than ten atoms.", "run_times": ["r²SCAN and HSE06 on the channel's crystal in our DFT code (8 atoms): 26 s on 16 vCPUs (Intel Xeon).", "melt, quench and vibrations of the glass with PET-MAD, 6 runs (114 atoms): 2,317 to 2,909 s each on 4 vCPUs (AMD EPYC).", "r²SCAN relaxation of the glass in our DFT code, 6 runs (114 atoms): 196 to 564 s each on 16 vCPUs (AMD EPYC, Intel Xeon).", "levels of the glass in our DFT code, once with HSE06 and twice with dielectric-dependent PBE0, 6 runs (114 atoms): 466 to 752 s each on 16 vCPUs (AMD EPYC).", "melt and quench of the insulator on the channel with PET-MAD, 10 runs (218 atoms): 1,031 to 1,303 s each on 16 vCPUs (AMD EPYC).", "r²SCAN relaxation of the stack in our DFT code, 10 runs (218 atoms): 141 to 292 s each on 16 vCPUs (AMD EPYC, Intel Xeon)."]}